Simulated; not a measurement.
{"title": "SiH₂(g) + Cl* → SiH₂Cl*, at a surface Sn atom next to Ge on Cl-covered Ge(001)-2×1", "sort": "insertion in a surface bond", "process": "epitaxy on Ge from the vapour, or its doping, pretreatment or contamination", "equation": "SiH₂(g) + Cl* → SiH₂Cl*", "surface": "Cl-covered Ge(001)-2×1: rows of dimers, eight to a cell. Each dangling bond bears Cl. The site is the two atoms of one dimer (Sn and Ge), which each bear Cl. The step takes place at the first of those two atoms. In the equation, * marks a group on the surface.", "molecules": ["silylene"], "series": [{"series": "insertion in a surface bond, as the reaction changes (crystal: Ge; face: (001)-2×1; cover of the other sites: Cl; at a surface Sn atom next to Ge)", "what_changes": "the reaction", "here": "SiH₂(g) + Cl* → SiH₂Cl*"}, {"series": "insertion in a surface bond, as the site's atoms change (reaction: SiH₂(g) + Cl* → SiH₂Cl*; crystal: Ge; face: (001)-2×1; cover of the other sites: Cl)", "what_changes": "the site's atoms", "here": "at a surface Sn atom next to Ge"}], "method": {"slab": "The slab has 7 atomic layers, and was built at the bulk's r²SCAN+rVV10 lattice constants. Its lowest two layers are held, as is the underside's ending of H. The top's reconstruction and cover were chosen, and weren't tested against others. For this record DFT relaxed all but the 64 held atoms of the slab's 160 (SnGe₁₁₁H₃₂Cl₁₆), in a periodic cell of 16.00 by 16.00 Å at 90° (2.56 nm²) that is 27.5 Å high.", "dft": "Plane-wave PAW DFT in our DFT code, with a cutoff of 510 eV (around which the plane waves fade out), the single k-point (0.25, 0.25), Gaussian smearing of 0.02 eV and a dipole correction. Each gas is one molecule in a box, at the same cutoff. Structures were converged on r²SCAN+rVV10's own forces, to 0.03 eV/Å unless a doubt says otherwise, by our optimiser, in which a learned potential only chooses the next point. Each energy is then a single point with a search for lower electronic states, magnetic ones included. The values in HSE06-D3(BJ), rev-vdW-DF2, RPBE and ωB97M-V are such single points on r²SCAN+rVV10's structures, and not those methods' own minima or saddles. RPBE has no dispersion term, so can put a state that dispersion binds, as it does a large adsorbed molecule, far too high.", "search": "Paths were searched with the potential PET-MAD (PET-MAD-S 1.6, learned from r²SCAN without spin), with D3(BJ) added. From 1 choice of reacting atoms it relaxed 112 poses with the bonds half made, tried to climb from 18 of them to saddles, and drove the bonds from 26 other starts, and found 7 paths, repeats included. 2 of the lowest paths were then tried in DFT. The record gives one that runs downhill from the gas if there is one, and otherwise the lowest, preferring those without side reactions. Each saddle has a negative curvature in DFT, and was followed down on both sides. A lower path, or another reaction altogether, may exist. Any barrier between the gas and the path's start wasn't searched for in DFT.", "clusters": "A value “on a cluster” is the slab's in ωB97M-V, plus the named method's less ωB97M-V's on H12Cl2Ge4SiSn, which is cut from each structure around the reacting atoms, with H on its 10 cut bonds. A gas is its own cluster. Those runs are our DFT code's, all-electron and scalar-relativistic, with the functionals in x2c-TZVPPall with added diffuse functions, and with no counterpoise correction. CCSD(T) is on restricted Hartree–Fock orbitals, with a frozen core and frozen natural orbitals, in x2c-TZVPPall, and MP2 adds the step to x2c-QZVPPall with diffuse functions, without extrapolating. Whatever the cluster leaves out, such as most of a molecule's binding by dispersion, stays the hybrid's. As a test of the cut, the change from r²SCAN+rVV10 to ωB97M-V in the barrier differs by 0.02 eV between cluster and slab, or 11% of that value.", "zero_point_terms": "They are harmonic, from the vibrations of 8 atoms at and around the reacting bonds, with all the others held. Each is for r²SCAN+rVV10's own states, and needn't suit a method whose value is between others. ", "warnings": "The optimiser's points go through the program's interface for dynamics, which can warn of a trajectory's energy whenever the search jumps to an unrelated structure. A real change of electronic state at a given structure shows against its single point, and is then listed as a doubt."}, "known_errors": ["This sort of step hasn't been checked against measurements. Where 17 of our saddles' energies from the gas were set against experiments, mostly for small molecules on silicon and metals, r²SCAN+rVV10 was off by 0.38 eV on average (70% of their mean size), and too low in 16. On the same structures the error was 0.30 eV (55%) in rev-vdW-DF2, 0.28 eV (51%) in RPBE.", "In 94 random steps of this kind, a second search with two to four times the tries found a path more than 0.1 eV lower, or one with no barrier, in 6, where barriers averaged 1.0 eV. Six slower ones hadn't ended, and neither search can find a mechanism that wasn't among its routes.", "On our structures, mostly of non-metals, VASP's single points repeated 133 of r²SCAN+rVV10's barriers to 0.008 eV on average (1% of their mean size), and 159 reaction energies to 0.012 eV (1%). A finer k-mesh moved such values by under 0.01 eV on average (under 1%), and by 0.17 eV at most.", "Energies are electronic ones, extrapolated to no smearing, with no zero-point, thermal or entropy terms and no spin–orbit coupling. They hold for this slab and coverage, and the slab's size wasn't varied for this case."], "doubts": ["Some of these results are doubtful; see the notes after them."], "reacting_bonds": {"site_and_mechanism": "the Si atom enters the Sn–Cl bond", "bonds_to_form": ["Si161–Sn11", "Si161–Cl159"], "bonds_to_break": ["Sn11–Cl159"]}, "outcome": "One saddle was found on the path.", "values": [{"quantity": "barrier", "definition": "The energy of the saddle less that of the adsorbed complex. The path itself starts 0.11 eV above the latter, and no barrier between those two was calculated.", "eV": {"r²SCAN+rVV10": 0.21, "CCSD(T) on a cluster": 0.16, "HSE06-D3(BJ)": 0.17, "rev-vdW-DF2": 0.23, "RPBE": 0.34, "ωB97M-V": 0.12}, "agreement": "The slab's 4 methods with dispersion span 0.11 eV, or 52% of r²SCAN+rVV10's value.", "zero_point_term_to_add_eV": {"r²SCAN+rVV10": 0.0}}, {"quantity": "saddle's energy from the gas", "definition": "The energy of the saddle less that of the reactants apart. It's negative where the saddle lies below the gas's level.", "eV": {"r²SCAN+rVV10": -1.68, "CCSD(T) on a cluster": -1.34, "HSE06-D3(BJ)": -1.66, "rev-vdW-DF2": -1.61, "RPBE": -0.76, "ωB97M-V": -1.42}, "agreement": "The slab's 4 methods with dispersion agree on the sign, and span 0.26 eV, or 15% of r²SCAN+rVV10's value. RPBE, without dispersion, has the same sign as r²SCAN+rVV10.", "zero_point_term_to_add_eV": {"r²SCAN+rVV10": 0.16}}, {"quantity": "reverse barrier", "definition": "The energy of the saddle less that of the path's end.", "eV": {"r²SCAN+rVV10": 1.61, "CCSD(T) on a cluster": 1.77, "HSE06-D3(BJ)": 1.64, "rev-vdW-DF2": 1.41, "RPBE": 1.92, "ωB97M-V": 1.65}, "agreement": "The slab's 4 methods with dispersion span 0.24 eV, or 15% of r²SCAN+rVV10's value.", "zero_point_term_to_add_eV": {"r²SCAN+rVV10": -0.01}}, {"quantity": "adsorption energy", "definition": "The energy of the adsorbed complex less that of the reactants apart. It's negative where the gas binds, before it reacts. Only places near the reacting sites were searched.", "eV": {"r²SCAN+rVV10": -1.89, "CCSD(T) on a cluster": -1.5, "HSE06-D3(BJ)": -1.83, "rev-vdW-DF2": -1.83, "RPBE": -1.1, "ωB97M-V": -1.54}, "agreement": "The slab's 4 methods with dispersion agree on the sign, and span 0.35 eV, or 19% of r²SCAN+rVV10's value. RPBE, without dispersion, has the same sign as r²SCAN+rVV10.", "zero_point_term_to_add_eV": {"r²SCAN+rVV10": 0.17}}, {"quantity": "reaction energy", "definition": "The energy of the path's end less that of the reactants apart. It's negative where the step releases energy. The product is the minimum in which this path ends, and may not be the lowest.", "eV": {"r²SCAN+rVV10": -3.29, "CCSD(T) on a cluster": -3.1, "HSE06-D3(BJ)": -3.3, "rev-vdW-DF2": -3.02, "RPBE": -2.68, "ωB97M-V": -3.07}, "agreement": "The slab's 4 methods with dispersion agree on the sign, and span 0.28 eV, or 9% of r²SCAN+rVV10's value. RPBE, without dispersion, has the same sign as r²SCAN+rVV10.", "zero_point_term_to_add_eV": {"r²SCAN+rVV10": 0.18}}], "rate_constants": {"about": "log₁₀ of rates in s⁻¹ over one saddle at one site, by harmonic transition-state theory. Each takes its method's energies, and r²SCAN+rVV10's quantum vibrations of the atoms that the zero-point terms cover, with those under 50 cm⁻¹ raised to that. The spread is that of the methods with dispersion. It isn't the whole error, since tunnelling, other paths, anharmonic motion and the other atoms' entropy are left out. None is given where a barrier is too low for the theory, or from a molecule that the method binds by under 3kT. They haven't been checked against measurements, and aren't rates of growth or etching.", "tables": [{"of": "From the adsorbed complex over the saddle. The molecule can desorb instead, so this doesn't rank gases by how readily they react.", "rates": [{"celsius": 300, "log10_per_second": {"r²SCAN+rVV10": 10.3, "CCSD(T) on a cluster": 10.8, "HSE06-D3(BJ)": 10.7, "rev-vdW-DF2": 10.2, "RPBE": 9.2, "ωB97M-V": 11.1}, "spread_in_decades": 0.9}, {"celsius": 400, "log10_per_second": {"r²SCAN+rVV10": 10.6, "CCSD(T) on a cluster": 11.0, "HSE06-D3(BJ)": 10.9, "rev-vdW-DF2": 10.5, "RPBE": 9.7, "ωB97M-V": 11.3}, "spread_in_decades": 0.8}, {"celsius": 500, "log10_per_second": {"r²SCAN+rVV10": 10.8, "CCSD(T) on a cluster": 11.1, "HSE06-D3(BJ)": 11.1, "rev-vdW-DF2": 10.7, "RPBE": 10.0, "ωB97M-V": 11.4}, "spread_in_decades": 0.7}]}, {"of": "Backwards from the path's end over the saddle. ", "rates": [{"celsius": 300, "log10_per_second": {"r²SCAN+rVV10": -2.2, "CCSD(T) on a cluster": -3.6, "HSE06-D3(BJ)": -2.5, "rev-vdW-DF2": -0.5, "RPBE": -5.0, "ωB97M-V": -2.6}, "spread_in_decades": 3.1}, {"celsius": 400, "log10_per_second": {"r²SCAN+rVV10": -0.1, "CCSD(T) on a cluster": -1.3, "HSE06-D3(BJ)": -0.3, "rev-vdW-DF2": 1.4, "RPBE": -2.5, "ωB97M-V": -0.4}, "spread_in_decades": 2.7}, {"celsius": 500, "log10_per_second": {"r²SCAN+rVV10": 1.4, "CCSD(T) on a cluster": 0.4, "HSE06-D3(BJ)": 1.2, "rev-vdW-DF2": 2.7, "RPBE": -0.6, "ωB97M-V": 1.2}, "spread_in_decades": 2.3}]}]}, "notes": ["Where two minima follow each other on the path, the saddle between them wasn't located. They can differ in conformation or in bonding.", "In the potential, 6 of the 7 paths that were found reached the product with no saddle."], "states": {"about": "All of these are r²SCAN+rVV10's, unless a key names another method. An atom's number is its place in the cell, and a bonded neighbour is any atom within about 1.3 times the sum of the covalent radii, which at a saddle can be a mere contact. Energies count from the surface before the step, with any arriving gas far away. An imaginary wavenumber is from DFT's curvature along a direction that the optimiser's model gave, so its size is a lower limit. Stiff vibrations are the harmonic ones above 1300 cm⁻¹, of the atoms around the reacting bonds alone. Bader's charges are left out where their basins were doubtful, and on a slab with covalent bonds between like atoms, where their signs can mislead. Löwdin's are on another scale, and are too positive by the electrons that their orbitals miss, as their mean shows. A slab's gap and edges are those of the whole thin slab at its k-points, surface states and underside included, so they aren't the material's own. Those points omit Γ, so they can overstate even the slab's gap, and serve only to compare states. Where a molecule has no bound empty level, its LUMO is a state of its box. The dipole is the whole cell's, and is positive where its positive end is on top.", "in_order": [{"state": "the surface before the step", "is": "a minimum", "lengths_Å": {"Sn11–Cl159": 2.33}, "bonded_neighbours_Å": {"Sn11": "Cl159 2.33, Ge23 2.62, Ge27 2.62, Ge12 2.69", "Cl159": "Sn11 2.33"}, "loewdin_charges_e": {"Sn11": 0.58, "Cl159": -0.26, "mean of all atoms": 0.03}, "gap_eV": {"r²SCAN+rVV10": 1.75, "HSE06-D3(BJ)": 2.15}, "band_edges_from_the_vacuum_eV": {"r²SCAN+rVV10": {"highest_filled": -6.61, "lowest_empty": -4.86}, "HSE06-D3(BJ)": {"highest_filled": -6.87, "lowest_empty": -4.72}}, "dipole_e_Å": -2.07}, {"state": "the arriving gas", "is": "a molecule of SiH₂", "stiff_vibrations_per_cm": [2040, 2044], "bonded_neighbours_Å": {"Si161": "H163 1.52, H162 1.52"}, "loewdin_charges_e": {"Si161": 0.29, "mean of all atoms": 0.05}, "homo_lumo_gap_eV": {"r²SCAN+rVV10": 2.58, "HSE06-D3(BJ)": 3.01}}, {"state": "the adsorbed complex", "is": "a minimum off the path, the lowest that was found with the gas whole, which may lie at another site", "energy_eV": -1.89, "lengths_Å": {"Si161–Cl157": 2.17, "Si161–Sn11": 2.61}, "stiff_vibrations_per_cm": [2221, 2260], "bonded_neighbours_Å": {"Sn11": "Cl159 2.43, Si161 2.61, Ge23 2.68, Ge12 2.70, Ge27 2.85", "Cl157": "Si161 2.17, Ge15 2.52", "Si161": "H162 1.48, H163 1.48, Cl157 2.17, Sn11 2.61"}, "loewdin_charges_e": {"Sn11": 0.47, "Cl157": -0.08, "Si161": 0.57, "mean of all atoms": 0.03}, "gap_eV": {"r²SCAN+rVV10": 1.51, "HSE06-D3(BJ)": 1.88}, "dipole_e_Å": -1.81, "other_bonds_since_the_reactants": "Cl157–Si161 formed"}, {"state": "the path's start", "is": "a minimum", "energy_eV": -1.78, "lengths_Å": {"Si161–Sn11": 2.63, "Si161–Cl159": 3.47, "Sn11–Cl159": 2.53}, "other_bonds_since_the_reactants": "Cl157–Si161 formed"}, {"state": "the saddle", "is": "a saddle", "energy_eV": -1.68, "lengths_Å": {"Si161–Sn11": 2.59, "Si161–Cl159": 2.98, "Sn11–Cl159": 3.0}, "angles_deg": {"Cl159–Sn11–Si161": 64, "Sn11–Cl159–Si161": 51}, "imaginary_wavenumber_per_cm": 27, "stiff_vibrations_per_cm": [2222, 2285], "bonded_neighbours_Å": {"Sn11": "Si161 2.59, Ge27 2.60, Ge23 2.66, Ge12 2.70, Cl159 3.00", "Cl159": "Sn11 3.00", "Si161": "H163 1.47, H162 1.48, Cl157 2.19, Sn11 2.59"}, "loewdin_charges_e": {"Sn11": 0.31, "Cl159": -0.48, "Si161": 0.6, "mean of all atoms": 0.03}, "gap_eV": {"r²SCAN+rVV10": 1.6, "HSE06-D3(BJ)": 2.02}, "dipole_e_Å": -1.64, "other_bonds_since_the_reactants": "Cl157–Si161 formed"}, {"state": "intermediate 1", "is": "a minimum", "energy_eV": -1.68, "lengths_Å": {"Si161–Sn11": 2.59, "Si161–Cl159": 2.9, "Sn11–Cl159": 3.14}, "other_bonds_since_the_reactants": "Ge26–Cl159 and Cl157–Si161 formed"}, {"state": "the path's end", "is": "a minimum", "energy_eV": -3.29, "lengths_Å": {"Si161–Sn11": 2.6, "Si161–Cl159": 2.04, "Sn11–Cl159": 3.91}, "stiff_vibrations_per_cm": [2234, 2259], "bonded_neighbours_Å": {"Sn11": "Si161 2.60, Ge27 2.63, Ge23 2.63, Ge12 2.69", "Cl159": "Si161 2.04", "Si161": "H163 1.48, H162 1.48, Cl159 2.04, Sn11 2.60"}, "loewdin_charges_e": {"Sn11": 0.22, "Cl159": -0.2, "Si161": 0.65, "mean of all atoms": 0.03}, "gap_eV": {"r²SCAN+rVV10": 1.76, "HSE06-D3(BJ)": 2.16}, "dipole_e_Å": -1.83}]}, "structures": {"about": "Positions in Å of the reacting groups and the atoms that hold them, with the vacuum along +z. The slab is periodic in its plane, so two bonded atoms may be printed a cell apart. The minima and saddles are r²SCAN+rVV10's.", "the path's start": "Sn11 8.54 8.11 15.70; Ge12 11.29 7.98 15.41; Ge23 8.11 6.01 14.13; Ge27 8.10 9.98 13.94; Cl157 8.03 11.56 17.37; Cl159 6.08 7.84 16.23; Si161 8.59 9.52 17.93; H162 9.90 9.76 18.57; H163 7.52 9.24 18.90", "the saddle": "Sn11 8.67 8.11 15.67; Ge12 11.35 7.99 15.37; Ge23 8.05 6.01 14.17; Ge27 8.11 9.97 13.94; Cl157 8.21 11.55 17.44; Cl159 6.00 9.38 16.16; Si161 8.42 9.41 17.89; H162 9.71 9.49 18.61; H163 7.30 9.13 18.81", "the path's end": "Sn11 8.66 8.01 15.69; Ge12 11.33 8.00 15.35; Ge23 8.08 5.99 14.11; Ge27 8.08 10.01 14.09; Cl157 8.00 11.93 17.33; Cl159 6.86 8.65 19.10; Si161 8.67 8.21 18.27; H162 9.62 9.32 18.53; H163 9.16 6.92 18.79"}, "notes_on_the_results": {"doubts": ["Another proposed path, which might be lower, came to nothing in DFT. A fragment took another site first.", "The single point of the arriving gas has a force of 0.24 eV/Å, where the run that made its structure had 0.01."]}, "run_times": ["relaxations with the learned potential PET-MAD and D3(BJ) (160 atoms): 30 s on 8 vCPUs (AMD EPYC).", "search for the step's paths with the learned potential PET-MAD and D3(BJ) (163 atoms): 3,262 s on 16 vCPUs (AMD EPYC).", "r²SCAN+rVV10 relaxation in our DFT code, with the learned potential PET-MAD choosing the steps, 3 runs (160 to 163 atoms): 192 to 390 s each on 16 vCPUs (AMD EPYC).", "r²SCAN+rVV10 single point in our DFT code, with a search for lower electronic states, 7 runs (160 to 163 atoms): 322 to 1,234 s each on 16 vCPUs (AMD EPYC, Intel Xeon).", "r²SCAN+rVV10 relaxation of a molecule in our DFT code, with the learned potential PET-MAD choosing the steps (3 atoms): 16 s on 8 vCPUs (AMD EPYC).", "r²SCAN+rVV10 single point of a molecule in our DFT code, with a search for lower electronic states (3 atoms): 55 s on 8 vCPUs (AMD EPYC).", "r²SCAN+rVV10 search for saddles and their ends in our DFT code, with the learned potential PET-MAD choosing the steps (163 atoms): 9,448 s on 16 vCPUs (Intel Xeon).", "rev-vdW-DF2 single point of a molecule in our DFT code, with a search for lower electronic states (3 atoms): 14 s on 8 vCPUs (AMD EPYC).", "RPBE single point of a molecule in our DFT code, with a search for lower electronic states (3 atoms): 8 s on 8 vCPUs (AMD EPYC).", "HSE06-D3(BJ) single point of a molecule in our DFT code, with a search for lower electronic states (3 atoms): 20 s on 8 vCPUs (AMD EPYC).", "ωB97M-V single point of a molecule in our DFT code, with a search for lower electronic states (3 atoms): 45 s on 8 vCPUs (AMD EPYC).", "rev-vdW-DF2 single point in our DFT code, with a search for lower electronic states (160 atoms): 291 s on 16 vCPUs (Intel Xeon 6975P-C).", "RPBE single point in our DFT code, with a search for lower electronic states (160 atoms): 544 s on 16 vCPUs (Intel Xeon).", "HSE06-D3(BJ) single point in our DFT code, with a search for lower electronic states (160 atoms): 42 s on one H100.", "ωB97M-V single point in our DFT code, with a search for lower electronic states (160 atoms): 130 s on one H100.", "rev-vdW-DF2 single points on 3 structures in our DFT code, with a search for lower electronic states (163 atoms): 823 s on 16 vCPUs (AMD EPYC).", "RPBE single points on 3 structures in our DFT code, with a search for lower electronic states (163 atoms): 2,869 s on 16 vCPUs (Intel Xeon).", "HSE06-D3(BJ) single points on 3 structures in our DFT code, with a search for lower electronic states (163 atoms): 131 s on one H100.", "ωB97M-V single points on 3 structures in our DFT code, with a search for lower electronic states (163 atoms): 426 s on one H100.", "r²SCAN+rVV10 force constants by finite differences in our DFT code, 4 runs (160 to 163 atoms): 1,646 to 4,423 s each on 16 vCPUs (AMD EPYC, Intel Xeon).", "r²SCAN+rVV10 force constants by finite differences in our DFT code (3 atoms): 43 s on 8 vCPUs (AMD EPYC).", "single points of a molecule or a capped cluster in HSE06-D3(BJ), ωB97M-V, r²SCAN+rVV10, in a triple-zeta basis, in our DFT code, 5 runs (3 to 20 atoms): 4 to 34 s each on 8 vCPUs (AMD EPYC, Intel Xeon).", "CCSD(T) of a molecule or a capped cluster in a triple-zeta basis, with MP2 in a quadruple-zeta one, in our DFT code, 4 runs (17 to 20 atoms): 48 to 85 s each on 32 vCPUs (AMD EPYC).", "CCSD(T) of a molecule or a capped cluster in a triple-zeta basis, with MP2 in a quadruple-zeta one, in our DFT code (3 atoms): 5 s on 8 vCPUs (AMD EPYC)."]}